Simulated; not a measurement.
{"formula": "CaMg2In", "space_group": "F-43m", "property": "Bader charges", "method": {"name": "r²SCAN, with Bader's analysis of the density", "program": "our DFT code", "known_error": "In our tests on over 100 crystals, our DFT code's and VASP's mean charges of an element differed by 0.01 e in the median, and by about 0.3 e at most, in perchlorates, where our DFT code's match a calculation with all the electrons."}, "notes": ["Sites are numbered by element in the order of the structure's list, and are given only where an element's atoms differ by 0.05 e or more.", "A Bader charge is not an oxidation state: in a salt it's usually smaller, and in an alloy it also counts how the atoms share the space.", "Our own script averages the atoms' charges, and gives any maximum of the density on a bond between two like atoms of a non-metal or metalloid to those atoms.", "Electrons between the atoms, as in an electride, count as an atom's unless the density has a maximum there."], "structure": {"cell": {"a": 7.352}, "sites": [["Ca", "4a", 0, 0, 0], ["Mg", "4b", 0.5, 0.5, 0.5], ["Mg", "4c", 0.25, 0.25, 0.25], ["In", "4d", 0.75, 0.75, 0.75]], "relaxed_in": "r²SCAN", "starting_structure": "a calculated one from the Alexandria database"}, "values": {"mean_charges_e": {"Ca": 1.21, "Mg": 0.6, "In": -2.42}, "charges_of_unlike_sites_e": {"Mg1": 1.27, "Mg2": -0.07}, "mean_basin_volumes_Å3": {"Ca": 15.4, "Mg": 17.3, "In": 49.4}}, "ground_state": {"method": "r²SCAN", "program": "our DFT code", "energy_above_hull_meV_per_atom": 52, "magnetic_order": "none"}, "notes_on_the_results": {"notes": ["The remaining notes are on the crystal's structure and ground state.", "Another structure of this formula, one from Alexandria in space group Pmmn, lies 22 meV per atom below the crystal."]}, "run_times": {"this_property": ["Our DFT code, r²SCAN single point with Bader charges (4 atoms, 13×13×13 k-mesh): 7 s on 4 vCPUs (Intel Xeon)."]}}